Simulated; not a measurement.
{"formula": "Bi2Ge3O9", "space_group": "P6_3/m", "property": "relaxed structure and ground state", "method": {"name": "PBE+D3", "program": "dft", "in_general": "The crystal is relaxed with density functional theory in a plane-wave PAW code, using PBE+D3, with spin. That is PBE, a GGA functional, with the D3(BJ) correction for dispersion forces. DFT starts from a learned potential's guess (PET-MAD or PET-OMat) where that lies near the starting structure, and from the starting structure too where the guess goes far. A few collinear magnetic orders are tried wherever a moment survives, and the relaxation keeps the starting symmetry unless such an order lowers it. All this is at 0 K, for perfectly ordered crystals, without zero-point energy, spin–orbit coupling or a Hubbard U.", "caveats": ["Spin–orbit coupling, which is left out, may narrow this gap. In our tests on 266 insulators with bismuth, pooled over methods from PBE and r²SCAN to hybrids and G₀W₀, it took 0.45 eV off the gap in the median, and up to 1.7."]}, "values": {"volume_Å3_per_atom": 15.2, "density_g_per_cm3": 6.08, "formation_energy_eV_per_atom": -1.544, "band_gap_eV": 2.99, "least_direct_gap_eV": 2.99, "magnetic_order": "none"}, "structure": {"cell": {"a": 7.009, "c": 10.005}, "sites": [["Bi", "4f", "1/3", "2/3", 0.0275], ["Ge", "6h", 0.2923, 0.0736, 0.25], ["O", "6h", 0.0662, 0.795, 0.25], ["O", "12i", 0.0737, 0.6466, 0.6025]], "relaxed_in": "PBE+D3", "starting_structure": "a measured one from the Crystallography Open Database", "before_relaxation": {"space_group": "P6_3/m", "cell": {"a": 7.006, "c": 9.786}, "sites": [["Bi", "4f", "1/3", "2/3", 0.0264], ["Ge", "6h", 0.2917, 0.0778, 0.25], ["O", "6h", 0.07, 0.803, 0.25], ["O", "12i", 0.082, 0.651, 0.605]]}}, "measured": ["Measured at an unlisted temperature: a = 7.006 Å and c = 9.786 Å (Zeitschrift für Kristallographie, 1979; COD 9008278). The relaxed volume is 2.3% larger. In the measured cell, the relaxed fractional coordinates put every atom within 0.06 Å of its measured place."], "notes_on_the_results": {"notes": ["Relaxed Bi₂Ge₃O₉: space group P6_3/m, 28 atoms in the primitive cell, 15.20 Å³ per atom, 6.08 g/cm³", "Neighbours: Bi has 6 O (3 at 2.18 and 3 at 2.69 Å) [BiO₃ trigonal pyramid]. Ge has 4 O (2 at 1.75, 1 at 1.77 and 1 at 1.80 Å) [GeO₄ tetrahedron, angles 101 to 115°]. O1 has 2 Ge at 1.77 and 1.80 Å (127° apart). O2 has 1 Ge at 1.75 Å and 2 Bi at 2.18 and 2.69 Å. The shortest Ge–Ge distance is 3.20 Å and Bi–Ge 3.62 Å.", "The strongest bonds, judged by their lengths, form layers, but the longer bonds between those, of which the shortest is Bi–O at 2.69 Å, add up to enough for the network to count as three-dimensional. They wouldn't if all were about 0.1 Å longer, so calling it three-dimensional says little about how firmly the layers hold.", "Formation energy: −1.544 eV per atom, from rhombohedral Bi (space group R-3m), Ge (space group Fd-3m) and O₂ molecules.", "Magnetism: no moments survive from a start with parallel spins.", "Band gap (PBE+D3): 2.99 eV, direct, at Γ. Spin–orbit coupling, which is left out, may narrow this gap. In our tests on 266 insulators with bismuth, pooled over methods from PBE and r²SCAN to hybrids and G₀W₀, it took 0.45 eV off the gap in the median, and up to 1.7."]}, "run_times": {"this_calculation": ["PBE+D3 single point (28 atoms, 48 k-points, spin-polarised): 14 s on 4 vCPUs (AMD EPYC).", "PBE+D3 relaxation, 2 runs (28 atoms): 9 s (108 k-points, 2 steps) and 10 s (48 k-points, 9 steps) on 16 vCPUs.", "PBE+D3 single point with band energies, 2 runs (28 atoms, 48 k-points): 8 s (bands at 3 k-points) and 13 s (bands at 24 k-points) on 4 vCPUs (AMD EPYC).", "s-dftd3, D3 dispersion energies at several volumes (28 atoms): 1 s on 4 vCPUs (Intel Xeon).", "Together these used 7.5 vCPU-minutes."]}}